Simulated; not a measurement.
{"material": "amorphous Hf₄₈Al₄₀Zr₁₂ oxide", "family": "amorphous high-κ oxides", "design": {"base": "Hf", "second": "Al", "second_percent": 40, "third": "Zr", "third_percent": 12, "fourth": null, "fourth_percent": 0, "nitrogen": 0}, "nominal_atomic_percent": {"Al": 14.29, "Hf": 17.14, "O": 64.29, "Zr": 4.29}, "method": "One cell of this glass, which learned potentials quenched from the melt and DFT then relaxed. One cell's values scatter about the glass's. Springs kept the hot anions from pairing. So fast a quench leaves more disorder than a real glass has, and the composition may really crystallise or unmix. VASP then calculated the cells in r²SCAN+rVV10 at one k-point, without spin. A cell counts as relaxed if no force is over 0.15 eV/Å. A learned potential proposes how the ions follow a strain or a field, and directions in which it slides are pinned. That can leave one cell's modulus a fifth too high. The moduli are Voigt's averages, an upper bound. Neighbours are counted within 1.32 times the cation's usual distance to its three nearest anions, and their means are over the cations. The mean bond length averages each kind of bond's median. The formation energy is from the elements' crystals and molecules, whose runs had their own cutoff and k-meshes, with no correction. The electrons' responses are plain r²SCAN's. The spectrum is of independent electrons on a finer mesh, with the empty bands raised by HSE06's shift. Tauc's line is fitted where α is 30,000 to 200,000 per cm, and no gap is given where it ends well below the cells' lowest transitions. The index is at 633 nm, from ε∞ in a finite field, with that spectrum's dispersion.", "check_against_measurements": {"summary": "Against measurements on dense films and bulk glasses of oxides and oxynitrides, this method's mean error, and its root-mean-square error in a change, were: density 1% low and 5% (45 cases); Young's modulus 18% low and 21% (29 cases); index 1% high and 3% (34 cases); dielectric constant κ 3% low and 37% (76 cases); Tauc gap 13% low and 23% (31 cases, and 1 with no value). Over amorphous materials of all sorts, they were 1% high and 2% for 50 bond lengths, and 1% high and 13% for 53 coordination numbers. No formation energy or thermal conductivity was compared.", "properties": {"density": {"bar": "met", "least_change_taken_as_resolved": "12%"}, "Young's modulus": {"bar": "missed, with an error in a change of 21% (23% among films), against a bar of 11% and 64% for predicting no change", "least_change_taken_as_resolved": "26%"}, "refractive index": {"bar": "missed, with an error in a change of 4.1% among films, against a bar of 3.5% and 19% for predicting no change", "least_change_taken_as_resolved": "7%"}, "dielectric constant κ": {"bar": "missed, with an error in a change of 37% (45% among films), against a bar of 15% and 90% for predicting no change", "least_change_taken_as_resolved": "57%"}, "Tauc gap": {"bar": "missed, with an error in a change of 23%, against a bar of 9% and 39% for predicting no change", "least_change_taken_as_resolved": "26%"}, "mean bond length": {"bar": "missed, with an error in a change of 2.7% among films, against a bar of 2% and 22% for predicting no change", "least_change_taken_as_resolved": "4%"}, "mean coordination number": {"bar": "missed, with an error in a change of 13% (15% among films), against a bar of 10% and 69% for predicting no change", "least_change_taken_as_resolved": "17%"}}}, "atoms_in_the_cell": {"Al": 14, "Hf": 17, "O": 63, "Zr": 4}, "density_g_per_cm3": 7.141, "youngs_modulus_gpa": 174.684, "mean_coordination": 6.0, "mean_bond_length_angstrom": 2.026, "formation_energy_ev_per_atom": -3.547, "static_dielectric_constant": 16.024, "refractive_index": 1.987, "tauc_gap_ev": 5.618, "bulk_modulus_gpa": 153.701, "shear_modulus_gpa": 66.644, "electronic_dielectric_constant": 3.851, "hse06_gap_between_levels_at_gamma_ev": 5.29, "failures": [], "structure_from_the_learned_potential": {"cubic_cell_side_angstrom": 10.383, "positions_angstrom": {"Al": [[3.152, 4.983, 2.041], [0.71, 3.78, 5.7], [8.007, 6.874, 2.788], [1.805, 6.054, 4.542], [4.93, 7.58, 3.822], [0.822, 3.159, 2.949], [2.719, 5.307, 9.168], [5.208, 3.693, 8.024], [6.967, 0.906, 8.68], [2.13, 2.001, 1.082], [8.832, 2.926, 4.343], [1.062, 0.46, 3.675], [9.904, 8.188, 4.171], [4.433, 6.141, 6.342]], "Hf": [[7.44, 6.56, 9.169], [6.288, 1.429, 5.91], [3.482, 2.946, 4.959], [4.021, 0.147, 3.159], [7.821, 0.096, 3.09], [9.518, 8.37, 0.571], [2.654, 7.818, 1.462], [5.521, 1.808, 0.646], [1.733, 9.609, 9.279], [10.249, 4.509, 9.267], [8.028, 3.934, 6.932], [9.719, 1.424, 9.449], [7.257, 8.237, 5.786], [2.735, 2.009, 8.123], [5.784, 4.487, 3.547], [8.257, 3.633, 1.392], [4.924, 8.976, 8.481]], "O": [[9.405, 4.199, 5.494], [3.248, 10.295, 7.833], [2.119, 9.478, 2.763], [3.297, 6.853, 5.071], [1.719, 4.187, 4.235], [5.927, 0.307, 2.172], [5.057, 1.633, 4.374], [8.999, 5.6, 7.76], [1.115, 5.496, 6.223], [3.449, 8.893, 10.074], [9.995, 3.017, 0.287], [8.516, 7.127, 4.613], [3.997, 3.712, 3.037], [2.636, 1.355, 3.994], [2.106, 6.32, 2.758], [4.431, 8.56, 2.218], [9.156, 7.674, 9.115], [7.022, 10.072, 4.94], [4.422, 2.443, 6.826], [9.632, 3.9, 2.854], [0.849, 1.493, 2.193], [8.092, 1.995, 2.955], [7.609, 1.91, 10.189], [1.986, 1.221, 9.916], [0.166, 2.155, 4.564], [1.98, 2.82, 6.441], [1.104, 6.07, 8.821], [3.737, 1.359, 1.454], [0.928, 7.602, 5.019], [8.493, 5.01, 10.267], [9.571, 3.09, 8.032], [8.111, 9.71, 1.27], [6.805, 7.878, 7.663], [9.676, 7.569, 2.486], [3.192, 5.876, 0.432], [4.786, 6.082, 2.819], [5.706, 7.592, 9.842], [1.881, 3.699, 9.081], [5.813, 6.9, 5.3], [6.544, 4.957, 8.018], [9.718, 9.952, 3.838], [5.98, 0.036, 7.361], [7.691, 7.254, 0.873], [7.015, 3.543, 5.064], [1.282, 10.187, 5.44], [1.36, 8.467, 7.635], [4.562, 2.678, 9.402], [9.279, 8.751, 6.324], [6.203, 3.353, 1.669], [6.716, 8.147, 3.106], [4.286, 9.189, 4.714], [4.021, 7.719, 7.251], [5.924, 10.351, 9.899], [7.507, 5.212, 2.671], [10.298, 10.118, 10.26], [3.974, 5.106, 7.898], [8.39, 1.702, 5.778], [4.627, 4.612, 5.359], [1.125, 8.062, 0.269], [0.713, 0.876, 7.907], [6.728, 2.485, 7.719], [1.936, 3.694, 1.593], [8.56, 0.413, 8.138]], "Zr": [[2.655, 8.753, 5.939], [6.193, 8.746, 1.071], [0.071, 6.995, 7.183], [9.866, 0.347, 6.35]]}}, "structure_relaxed_by_dft": {"cubic_cell_side_angstrom": 10.362, "positions_angstrom": {"Al": [[3.143, 4.968, 2.033], [0.706, 3.78, 5.701], [7.996, 6.866, 2.791], [1.8, 6.042, 4.533], [4.91, 7.569, 3.828], [0.819, 3.136, 2.951], [2.709, 5.283, 9.147], [5.197, 3.675, 8.002], [6.957, 0.898, 8.656], [2.117, 1.997, 1.07], [8.807, 2.934, 4.334], [1.065, 0.438, 3.659], [9.87, 8.182, 4.207], [4.424, 6.117, 6.331]], "Hf": [[7.419, 6.543, 9.159], [6.268, 1.438, 5.884], [3.465, 2.939, 4.941], [4.025, 0.161, 3.149], [7.811, 0.094, 3.064], [9.505, 8.348, 0.572], [2.662, 7.798, 1.465], [5.51, 1.799, 0.641], [1.733, 9.574, 9.266], [10.222, 4.507, 9.26], [8.018, 3.919, 6.918], [9.708, 1.422, 9.429], [7.226, 8.249, 5.773], [2.722, 1.994, 8.104], [5.772, 4.479, 3.533], [8.24, 3.628, 1.394], [4.919, 8.955, 8.459]], "O": [[9.388, 4.207, 5.482], [3.254, 10.261, 7.823], [2.117, 9.446, 2.77], [3.303, 6.846, 5.042], [1.712, 4.176, 4.231], [5.921, 0.314, 2.155], [5.045, 1.641, 4.338], [8.978, 5.582, 7.749], [1.124, 5.487, 6.219], [3.454, 8.868, 10.067], [9.976, 3.01, 0.295], [8.481, 7.109, 4.619], [3.985, 3.707, 3.026], [2.619, 1.362, 3.968], [2.094, 6.297, 2.755], [4.429, 8.552, 2.226], [9.142, 7.649, 9.091], [7.023, 10.083, 4.917], [4.417, 2.417, 6.799], [9.613, 3.889, 2.854], [0.84, 1.473, 2.182], [8.065, 1.998, 2.954], [7.593, 1.895, 10.167], [1.979, 1.199, 9.898], [0.156, 2.146, 4.564], [1.971, 2.816, 6.431], [1.104, 6.056, 8.807], [3.724, 1.355, 1.448], [0.929, 7.587, 5.019], [8.467, 5.002, 10.251], [9.56, 3.082, 8.022], [8.096, 9.694, 1.245], [6.8, 7.861, 7.649], [9.656, 7.578, 2.505], [3.192, 5.851, 0.426], [4.778, 6.081, 2.809], [5.694, 7.568, 9.821], [1.875, 3.677, 9.073], [5.806, 6.881, 5.291], [6.521, 4.944, 8.008], [9.697, 9.944, 3.836], [5.983, 0.021, 7.328], [7.677, 7.232, 0.883], [6.99, 3.548, 5.048], [1.291, 10.173, 5.427], [1.349, 8.454, 7.619], [4.547, 2.659, 9.378], [9.263, 8.751, 6.267], [6.186, 3.35, 1.658], [6.718, 8.156, 3.108], [4.299, 9.182, 4.719], [4.007, 7.683, 7.244], [5.913, 10.325, 9.867], [7.494, 5.204, 2.671], [10.274, 10.076, 10.216], [3.956, 5.076, 7.875], [8.367, 1.745, 5.786], [4.611, 4.599, 5.352], [1.129, 8.035, 0.28], [0.725, 0.881, 7.885], [6.707, 2.478, 7.71], [1.926, 3.681, 1.596], [8.552, 0.417, 8.105]], "Zr": [[2.653, 8.732, 5.927], [6.18, 8.723, 1.065], [0.056, 6.988, 7.173], [9.854, 0.379, 6.321]]}}, "run_times": ["melt and quench on the learned potential PET-MAD-S 1.6 (with VASP's single points, to correct its pressure), 6 runs (98 to 101 atoms): 3,508 to 4,659 s each on 4 vCPUs (Intel Xeon).", "r²SCAN+rVV10 relaxation in VASP, 6 runs (98 to 101 atoms): 358 to 732 s each on 16 vCPUs (AMD EPYC).", "r²SCAN response to a field in VASP, 4 runs (98 to 101 atoms): 761 to 1,498 s each on 16 vCPUs (AMD EPYC, Intel Xeon).", "r²SCAN+rVV10 force constants in VASP, 4 runs (98 to 101 atoms): 578 to 878 s each on 16 vCPUs (AMD EPYC, Intel Xeon).", "r²SCAN+rVV10 elastic constants in VASP, 6 runs (98 to 101 atoms): 731 to 1,139 s each on 16 vCPUs (AMD EPYC, Intel Xeon).", "HSE06 levels in VASP, 4 runs (98 to 101 atoms): 125 to 200 s each on 16 vCPUs (AMD EPYC, Intel Xeon).", "r²SCAN optical spectrum in VASP, 4 runs (98 to 101 atoms): 438 to 824 s each on 16 vCPUs (AMD EPYC, Intel Xeon)."]}